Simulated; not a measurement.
{"formula": "Ti3Pt", "space_group": "Pm-3n", "property": "electric field gradients and quadrupole couplings", "method": {"name": "r²SCAN", "program": "dft", "known_error": "In our tests on 74 crystals, none a known magnet or with a U, 83 quadrupole couplings lay typically 10% from the measured ones, but small ones can be far off, and in four salts with nearly degenerate d orbitals Fe's Mössbauer splittings were mostly 1.6 to 3 times too large."}, "notes": ["The gradients are for atoms at rest. Vzz is the tensor's principal value of largest size. A coupling is the size of eQVzz/h, for the isotope's tabulated quadrupole moment Q (Stone, IAEA, INDC(NDS)-0833, 2021).", "Spin–orbit coupling is left out, which can move the gradients at and beside Pt. In our tests it moved some heavy elements' by next to nothing, and Bi's in Bi₂Se₃ by over half."], "caution": "The crystal's structure or ground state is in some doubt; see the notes after the results.", "values": {"sites": {"Ti": {"Vzz_1e21_V_per_m2": 4.74, "asymmetry": 0.0, "Vzz_axis": "along ⟨100⟩ (towards a neighbouring Ti)", "isotope": "49Ti", "quadrupole_coupling_size_MHz": 28.3, "highest_NQR_line_MHz": 6.07}, "Pt": {"Vzz_1e21_V_per_m2": null}}}, "structure": {"cell": {"a": 5.034}, "sites": [["Ti", "6c", 0.25, 0, 0.5], ["Pt", "2a", 0, 0, 0]], "relaxed_in": "r²SCAN", "starting_structure": "a measured one from the Crystallography Open Database"}, "ground_state": {"method": "r²SCAN", "program": "dft", "energy_above_hull_meV_per_atom": 0, "magnetic_order": "ferrimagnetic", "kind_of_order_is_decided_in_this_method": false}, "notes_on_the_results": {"notes": ["In 10²¹ V/m², Vzz comes out as +1.06 (asymmetry 0.69) at Pt. That isn't given as a value, since it's what is left of large parts that cancel, on which our codes have disagreed.", "The gradients are those of the magnetic state, whose order, uneven filling of the orbitals or slight distortion can give a site a gradient or an asymmetry that the structure's symmetry forbids. Where it makes a site's atoms differ, the largest is given. Vzz runs from +4.57 to +4.74 at Ti. An NQR line leaves out the hyperfine field of that order, which would split it.", "The remaining notes are on the crystal's structure and ground state.", "The magnetic order is undecided, since the lowest states are too close to rank with confidence. DFT often gives a metal weak moments that the real one lacks, so this one's may not be real."]}, "run_times": {"this_property": ["r²SCAN single point with electric field gradients, 2 runs (8 atoms, spin-polarised): 21 s (1,458 k-points) and 58 s (3,456 k-points) on 16 vCPUs."]}}